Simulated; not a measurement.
{"formula": "YSc2Sn", "space_group": "P4/mmm", "property": "magnetic ground state among collinear orders", "method": {"name": "r²SCAN", "program": "dft", "known_error": "On metals with no moment on V to Ni or in an f shell in our tests, it told rightly whether a magnet has a net moment or is an antiferromagnet in 4 of 7, gave moments to 7 of 18 that have no magnetic order, and made weak magnets' moments several times too large. Its competing phases and elements may have used any of our builds. Put on one zero, their energies agreed within 0.13 meV per atom in nine of ten, but about one magnetic run in fifty ended in another state."}, "notes": ["The moments are spins alone, and a site's is that within a sphere whose radius is about 0.4 of its atom's shortest bond.", "The values with spin–orbit coupling rest on a further run, with no atom moved and the spins started along c. All the others leave it out.", "The polarisation is averaged over about 0.1 eV.", "r²SCAN can give a metal moments that are too large, or that the real one lacks, and can choose the wrong order."], "caution": "Some of these results are doubtful; see the notes after them.", "values": {"magnetic_order": "ferromagnetic", "kind_of_order_is_decided_in_this_method": true, "net_moment_μB_per_formula_unit": 2.61, "magnetisation_T": 0.3, "site_moments_μB": {"Y": 0.43, "Sc": 0.71, "Sn": -0.07}, "spin_polarisation_at_fermi_level_percent": 50, "with_spin_orbit": {"sizes_of_spin_moments_μB": {"Y": 0.43, "Sc": 0.71}, "net_spin_moment_μB_per_formula_unit": 2.61}, "without_it_on_the_same_k_points": {"sizes_of_spin_moments_μB": {"Y": 0.43, "Sc": 0.71}, "net_spin_moment_μB_per_formula_unit": 2.6}, "list_of_orders": [{"order": "parallel spins", "energy_meV_per_magnetic_atom": 0}, {"order": "spins opposed in half of the Sc–Sc pairs at 3.27 Å and none at 4.67 Å (0.1 μB on Y and 0.2 to 0.8 μB on Sc)", "energy_meV_per_magnetic_atom": 33}, {"order": "spins opposed in none of the Sc–Sc pairs at 3.27 Å and all at 4.67 Å (no moment on Y and 0.5 μB on Sc)", "energy_meV_per_magnetic_atom": 44}]}, "structure": {"cell": {"a": 4.631, "c": 4.671}, "sites": [["Y", "1a", 0, 0, 0], ["Sc", "2e", 0, 0.5, 0.5], ["Sn", "1c", 0.5, 0.5, 0]], "relaxed_in": "r²SCAN", "starting_structure": "a calculated one from the Alexandria database"}, "ground_state": {"method": "r²SCAN", "program": "dft", "energy_above_hull_meV_per_atom": 102}, "notes_on_the_results": {"notes": ["By their coarse meshes of k-points, the list's energies can be several meV off.", "Another structure of this formula, one from Alexandria in space group Cmcm, lies 79 meV per atom below the crystal.", "This is the lowest state found from ten collinear starts. The list's distances and energies, per Y or Sc atom, are from rougher runs with fewer k-points, on the structure relaxed from parallel spins. With the two compared states relaxed and with the full k-points, the best other state (spins opposed in half of the Sc–Sc pairs at 3.27 Å, 1/4 of Sc–Y at 3.29 Å, none of Y–Y at 4.67 Å and none of Sc–Sc at 4.67 Å) lies 31 meV per Y or Sc atom higher. The list leaves out further states, from +53 up."]}}